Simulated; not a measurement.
{"formula": "BaAg2SiTe2S2", "space_group": "Fmm2", "property": "band gap", "method": {"name": "HSE06, without phonons or spin–orbit coupling, but for the values that name the coupling", "program": "dft", "known_error": "In our tests on 80 compounds of Cu or Ag, HSE06 missed the measured gap by 0.35 eV on average, and was usually too narrow."}, "notes": ["The change that spin–orbit coupling makes to the gap is from HSE06 made self-consistent with it.", "Coordinates of k are in the reciprocal axes of the conventional cell."], "structure": {"cell": {"a": 9.722, "b": 10.676, "c": 8.297}, "sites": [["Ag", "8b", 0.25, 0.25, 0], ["Ba", "4a", 0, 0, 0.2184], ["Si", "4a", 0, 0, 0.6915], ["Te", "8c", 0, 0.1939, 0.8641], ["S", "8d", 0.1835, 0, 0.5553]], "relaxed_in": "r²SCAN+rVV10", "starting_structure": "a calculated one from the Open Quantum Materials Database"}, "values": {"band_gap_eV": 1.73, "gap_type": "indirect, but nearly direct", "valence_top_at": "zone-boundary point k = (0, 0, 1)", "conduction_bottom_at": "Γ", "least_direct_gap_eV": 1.76, "least_direct_gap_at": "zone-boundary point k = (0, 0, 1)", "band_gap_with_spin_orbit_eV": 1.72, "least_direct_gap_with_spin_orbit_eV": 1.74}, "ground_state": {"method": "r²SCAN+rVV10", "program": "dft", "energy_above_hull_meV_per_atom": 82, "band_gap_eV": 1.19, "band_gap_with_spin_orbit_eV": 1.18, "magnetic_order": "none"}, "run_times": {"this_property": ["HSE06 single point with band energies (8 atoms, 75 k-points, bands at 4 k-points): 38 s on 16 vCPUs (Intel Xeon).", "HSE06 single point (8 atoms, 16 k-points): 5 s on 16 vCPUs (AMD EPYC).", "HSE06+SOC single point (8 atoms, 16 k-points): 67 s on 16 vCPUs (Intel Xeon).", "Together these used 29 vCPU-minutes."]}}